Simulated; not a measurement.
{"formula": "Sr2Ta2O7", "space_group": "Cmc2_1", "property": "vacancy", "of": {"defect": "Sr vacancy", "site": ["Sr", "4a", 0, 0.0533, 0], "charge": 0}, "method": {"name": "r²SCAN supercell, relaxed in a fixed cell", "program": "dft", "known_error": "In 25 pure metals the vacancy's energy was 0.3 eV from the measured one on average and up to 1.1 eV off, and five vacancies other than O's in compounds with a gap were 0.2 to 1.1 eV too low; no alloy or metallic compound was checked, and of magnetic compounds only two oxides, whose O vacancies were 0.3 and 0.9 eV too high."}, "notes": ["It is in a supercell of 132 atoms that repeats every 11.4 Å.", "In the compound the chemical potential of Sr is at most its element's, and wherever it is lower, the vacancy costs less by as much.", "Only the neutral defect was calculated, though in a crystal with a gap a charged one may cost less.", "An element's sites are numbered in the order in which the structure lists them.", "The values leave out spin–orbit coupling.", "The remaining notes are on the crystal's structure and ground state.", "In a wide-gap oxide of Ti, V, Nb, Ta, Mo or W, the gap in r²SCAN is typically 0 to 15% below the measured edge of absorption, by our tests."], "caution": "Some of these results are doubtful; see the notes after them.", "structure": {"cell": {"a": 3.959, "b": 27.291, "c": 5.7}, "sites": [["Sr", "4a", 0, 0.0533, 0], ["Sr", "4a", 0, 0.2133, 0.4838], ["Ta", "4a", 0, 0.3402, 0.4919], ["Ta", "4a", 0, 0.4449, 0.9975], ["O", "4a", 0, 0.0471, 0.501], ["O", "4a", 0, 0.1494, 0.998], ["O", "4a", 0, 0.292, 0.7234], ["O", "4a", 0, 0.2954, 0.2471], ["O", "4a", 0, 0.3985, 0.7513], ["O", "4a", 0, 0.403, 0.2668], ["O", "4a", 0, 0.4979, 0.7413]], "relaxed_in": "r²SCAN", "starting_structure": "a calculated one from the Materials Project"}, "values": {"formation_energy_with_its_atom_put_in_its_element_eV": 9.79, "the_same_with_no_atom_moved_eV": 10.68, "element_as": "fcc Sr (space group Fm-3m, ferromagnetic in r²SCAN, unlike the real metal; the moments lower that metal by about 8 meV per Sr atom)", "change_of_net_moment_muB": null}, "ground_state": {"method": "r²SCAN", "program": "dft", "energy_above_hull_meV_per_atom": 0, "magnetic_order": "none"}, "notes_on_the_results": {"notes": ["Of the sites that DFT relaxed, the cheapest is Sr1.", "Relaxing moves the nearest atoms: 12 O by 0.04 to 0.17 Å outwards.", "It has a moment of 1.71 μB. This cell's electrons don't divide between the spins in whole numbers, as a lone defect's would, so its moment is unsure. The crystal's gap in r²SCAN is 3.50 eV, and the vacancy leaves 2.0 holes in the valence band or near it. Electrons or holes crowd the band of so small a cell, and an estimate of that, 0.06 eV, has been taken off the energy.", "Many real oxides, nitrides and halides trap a hole on one or two anions beside a cation's vacancy, and a functional without exact exchange tends to spread it. So such a vacancy's empty levels may lie much deeper in the gap, and nothing here shows that it is a shallow acceptor.", "A learned potential (PET-OMat) gave DFT its first guess, and found no other low minimum by pushing the atoms around this vacancy. Four further starting structures for DFT, on one of the sites, had a new bond between two of the vacancy's anions. Those gave no clearly lower form. Also relaxed: Sr1 from a starting structure with bonded anions, 0.14 eV higher (its largest move is O's 1.13 Å and its shortest new contact is O–O at 1.49 Å); Sr1 from a starting structure with bonded anions, 0.29 eV higher (its largest move is O's 1.27 Å and its shortest new contact is O–O at 1.49 Å); Sr1 from a starting structure with bonded anions, 0.81 eV higher (its largest move is O's 1.40 Å and its shortest new contact is O–O at 1.49 Å); Sr1 from a starting structure with bonded anions, 0.84 eV higher. A further site was relaxed only with that potential, which puts Sr2 higher, though it can misrank them."]}, "run_times": {"this_property": ["The learned potential PET-OMat, relaxations of a supercell with a vacancy (131 atoms, 2 defect positions): 3.6 min on 16 vCPUs (Intel Xeon).", "r²SCAN relaxation in a fixed cell, 7 runs (6 k-points): from 1.8 min (132 atoms, 7 steps) to 3.5 min (131 atoms, 17 steps) on 16 vCPUs (AMD EPYC), summing to 20 min.", "r²SCAN single point, 14 runs: from 81 s (132 atoms, 15 k-points) to 3.3 min (131 atoms, 15 k-points, spin-polarised) on 16 vCPUs (AMD EPYC), summing to 31 min.", "r²SCAN single point, 2 runs (22 atoms): 28 s (36 k-points) and 41 s (90 k-points) on 4 vCPUs (AMD EPYC).", "Together these used 15 vCPU-hours.", "Its runs, timed or not, include those on the perfect crystal, but not any shared ones behind its element's energy."]}}